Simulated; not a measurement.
{"formula": "Ca2MnSnCl8", "space_group": "P2/m", "property": "Bader charges", "method": {"name": "r²SCAN+U+rVV10 (U = 1.7 eV on Mn), with Bader's analysis of the density", "program": "our DFT code", "known_error": "In our tests on over 100 crystals, our DFT code's and VASP's mean charges of an element differed by 0.01 e in the median, and by about 0.3 e at most, in perchlorates, where our DFT code's match a calculation with all the electrons."}, "notes": ["A Bader charge is not an oxidation state: in a salt it's usually smaller, and in an alloy it also counts how the atoms share the space.", "Our own script averages the atoms' charges, and gives any maximum of the density on a bond between two like atoms of a non-metal or metalloid to those atoms.", "The values leave out spin–orbit coupling.", "The remaining notes are on the crystal's structure and ground state.", "In our tests on five chlorides and bromides, the gap in r²SCAN with a U was up to 1.5 eV too narrow.", "r²SCAN+U+rVV10 can choose the wrong magnetic order, or give one to a crystal that really has none."], "structure": {"cell": {"a": 6.098, "b": 8.199, "c": 6.391, "beta": 90.14}, "sites": [["Ca", "2i", 0, 0.2407, 0], ["Mn", "1g", 0.5, 0, 0.5], ["Sn", "1h", 0.5, 0.5, 0.5], ["Cl", "2m", 0.25, 0, 0.8277], ["Cl", "2n", 0.2351, 0.5, 0.8561], ["Cl", "4o", 0.2656, 0.2259, 0.3453]], "relaxed_in": "r²SCAN+U+rVV10 (U = 1.7 eV on Mn)", "starting_structure": "a calculated one from the Alexandria database"}, "values": {"mean_charges_e": {"Ca": 1.6, "Mn": 1.48, "Sn": 1.38, "Cl": -0.76}, "mean_basin_volumes_Å3": {"Ca": 13.2, "Mn": 11.5, "Sn": 22.4, "Cl": 32.2}}, "ground_state": {"method": "r²SCAN+U+rVV10", "program": "our DFT code", "energy_above_hull_meV_per_atom": 36, "magnetic_order": "antiferromagnetic"}, "run_times": {"this_property": ["Our DFT code, r²SCAN+U+rVV10 single point with Bader charges (24 atoms, 54 k-points, spin-polarised): 43 s on 16 vCPUs (Intel Xeon)."]}}